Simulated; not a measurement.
{"reaction": "TaCl3(OiPr)2 → TaCl2(OiPr)2 + Cl", "what": "Loss of Cl from trichlorodiisopropoxotantalum as a radical, in the gas", "ligands": {"OiPr": "isopropoxo"}, "about": "Each species is calculated as one uncharged molecule in vacuum, in its lowest form found, whatever its form in a real solid, liquid or vapour. Molecules are chosen to fill series, and some have never been made.", "series": ["Loss of Cl from TaCl3Z2 as a radical, in the gas", "Loss of Cl from TaClₙ(OiPr)₅₋ₙ as a radical, in the gas"], "method": {"program": "The DFT code, in Gaussian basis sets, with all electrons and scalar relativity (X2C).", "structures": "Shapes, conformers and spins were searched with the learned potential OrbMol-v2. The lowest few of each spin were then relaxed in PBE0-D3(BJ), which also gave the harmonic vibrations. That used x2c-TZVPPall on C and H, and the energies' basis on other atoms.", "energies": "Single points on those structures, each with a search for lower electronic states, in x2c-TZVPPall (quadruple zeta from K on) with added diffuse functions, and with no counterpoise correction. Open shells are unrestricted, and so is a singlet where that lowers it. Each species has the spin that is lowest in ωB97M-V, which is the main method. ωB97M(2) is a double hybrid. Its second-order term can fail badly for a partly filled d shell, above all in the first row.", "CCSD(T)": "On restricted Hartree–Fock orbitals, in x2c-TZVPPall, plus MP2's change on going to x2c-QZVPPall with added diffuse functions. Hf to Hg instead have cc-pwCVTZ-PP and cc-pwCVQZ-PP, with core potentials. The valence is correlated, with any shells just under it, and the rest is frozen. It isn't extrapolated to a complete basis.", "thermal_terms": "An ideal gas at 1 bar, of rigid rotors with PBE0-D3(BJ)'s unscaled harmonic vibrations. The entropy of modes under about 100 cm⁻¹ is damped by Grimme's formula. Only one conformer counts, so entropies and free energies of floppy molecules are rough. All the methods share these terms, and the spin–orbit shift.", "charges_and_bond_orders": "Intrinsic charges and spin populations come from the DFT code's own form of intrinsic atomic orbitals, and bond orders are Wiberg–Mayer indices in similar orbitals.", "spin_orbit_coupling": "Its shift is that of self-consistent two-component PBE0, in a triple-zeta basis with spin–orbit core potentials on heavy atoms. A light degenerate radical has its first-order lowering instead, and a free F, Cl or Br atom has its hydride's shift plus that lowering (an atom's from the DFT code's built-in PBE atom)."}, "check_against_measurements": "On 30 measured transition metals' bond enthalpies (nearly all to F, Cl or methyl, and none of them to Zr or Hf), ωB97M-V is off by a mean of 18 kJ/mol (4.8%), and passes the marks that were set beforehand. Its changes between like molecules are 23% off, and 47 of the 49 clear ones have the right sign. The other methods' mean errors are PBE0-D3(BJ) 3.7%, r²SCAN-D4 6.2%, ωB97M(2) 5.3%, CCSD(T) 3.8% on 25. CCSD(T)'s leaves out 1 case with a free Cu atom or opposed spins, withheld by a rule made after this check showed that such values can be far off.", "check_of_the_search": "Of 139 random reactions that were searched again, with 2.5 times the effort and other random starts, 0 of 263 species and 2 of 32 saddles came out over 4 kJ/mol lower. The largest fall in a barrier was 41 kJ/mol (13%). The reaction enthalpies moved by a mean of 0.1 kJ/mol (0.04%). That leaves out 1 whose repeat hadn't ended.", "products_less_reactants": {"enthalpy_at_298_K_kJ_per_mol": {"ωB97M-V": 402.3, "PBE0-D3(BJ)": 405.7, "r²SCAN-D4": 415.1, "ωB97M(2)": 411.1, "CCSD(T)": 407.3}, "agreement": "The 5 values agree on its sign. They span 13 kJ/mol, or 3% of ωB97M-V's.", "its_parts_kJ_per_mol": {"ωB97M-V electronic energy": 410.1, "spin–orbit shift": -5.2, "PBE0-D3(BJ) zero-point energy": -4.8, "heating to 298 K": 2.2}, "PBE0-D3(BJ)_entropy_at_298_K_J_per_mol_K": 150, "ωB97M-V_Gibbs_energy_at_1_bar_kJ_per_mol": {"298 K": 358, "500 K": 327, "700 K": 296}, "D3(BJ)_dispersion's_part_of_PBE0's_value_kJ_per_mol": 11.0}, "the_broken_bond_in_PBE0-D3(BJ)": {"ligand": "Cl", "distances_Å": {"Ta–Cl": 2.386}, "bond_order": 0.76, "relaxed_force_constant_N_per_m": 166, "ligand's_intrinsic_charge_e": -0.43, "ligand's_Bader_charge_e": -0.63, "electronic_energy_to_part_the_unrelaxed_fragments_kJ_per_mol": 503, "their_relaxation_afterwards_kJ_per_mol": {"the rest": -90, "the ligand": 0}}, "ceilings_on_the_rate": {"method": "A rough ceiling, as no path was searched: the equilibrium constant, times the rate at which the two products would rejoin if every collision of hard spheres 5 Å across did so, and at most kT/h. A barrier to rejoining, a change of spin or the need to line up makes the real rate lower, perhaps by powers of ten. It's the forward rate alone, in the high-pressure limit, so a small molecule at a reactor's pressure can be far slower, and a surface far faster. The rates aren't checked against measurements, and an error of 10 kJ/mol changes one 8-fold at 300 °C. The methods share their entropies, whose error can be tenfold too, and isn't in the spread.", "200 °C": {"log10_of_the_rate_per_s": {"ωB97M-V": -26.7, "PBE0-D3(BJ)": -27.1, "r²SCAN-D4": -28.1, "ωB97M(2)": -27.7, "CCSD(T)": -27.2}, "spread_across_methods_in_powers_of_ten": 1.4, "in_ωB97M-V": {"set_by": "the products' parting", "ΔH_kJ_per_mol": 402, "log10_of_the_prefactor_of_exp(−ΔH/RT)_per_s": 17.7}}, "300 °C": {"log10_of_the_rate_per_s": {"ωB97M-V": -19.0, "PBE0-D3(BJ)": -19.3, "r²SCAN-D4": -20.1, "ωB97M(2)": -19.8, "CCSD(T)": -19.4}, "spread_across_methods_in_powers_of_ten": 1.2, "in_ωB97M-V": {"set_by": "the products' parting", "ΔH_kJ_per_mol": 402, "log10_of_the_prefactor_of_exp(−ΔH/RT)_per_s": 17.7}}, "400 °C": {"log10_of_the_rate_per_s": {"ωB97M-V": -13.5, "PBE0-D3(BJ)": -13.8, "r²SCAN-D4": -14.5, "ωB97M(2)": -14.2, "CCSD(T)": -13.9}, "spread_across_methods_in_powers_of_ten": 1.0, "in_ωB97M-V": {"set_by": "the products' parting", "ΔH_kJ_per_mol": 402, "log10_of_the_prefactor_of_exp(−ΔH/RT)_per_s": 17.7}}}, "species": [{"species": "TaCl3(OiPr)2", "name": "trichlorodiisopropoxotantalum", "formula": "C6H14Cl3O2Ta", "spin": "singlet", "starts_relaxed": {"by the learned potential": 32, "by DFT, until clearly higher": 5}, "in_PBE0-D3(BJ)": {"bonds_to_the_centre": [{"ligand": "Cl", "count": 1, "distances_Å": {"Ta–Cl": 2.34}, "bond_order": 0.85, "relaxed_force_constant_N_per_m": 210, "ligand's_intrinsic_charge_e": -0.38}, {"ligand": "Cl", "count": 1, "distances_Å": {"Ta–Cl": 2.308}, "bond_order": 0.94, "relaxed_force_constant_N_per_m": 225, "ligand's_intrinsic_charge_e": -0.35}, {"ligand": "Cl", "count": 1, "distances_Å": {"Ta–Cl": 2.386}, "bond_order": 0.76, "relaxed_force_constant_N_per_m": 166, "ligand's_intrinsic_charge_e": -0.43}, {"ligand": "OiPr", "count": 2, "distances_Å": {"Ta–O": 1.834}, "bond_order": 1.14, "relaxed_force_constant_N_per_m": 446, "ligand's_intrinsic_charge_e": -0.2}], "angles_degrees": {"Cl–Ta–Cl": [88, 91, 179], "Cl–Ta–O": [87, 93, 120, 121], "O–Ta–O": [118]}, "centre's_charge_e": {"intrinsic": 1.56, "Bader": 2.81}, "dipole_moment_D": 4.41, "highest_filled_level_eV": -8.28, "orbital_gap_eV": 5.88, "zero_point_energy_kJ_per_mol": 526.4, "entropy_at_298_K_J_per_mol_K": 581, "strongest_harmonic_infrared_bands_[cm⁻¹,km/mol]": [[349, 128], [1038, 457], [1063, 128], [1138, 288], [1164, 224]], "atoms_Å": "Ta 0.000 0.000 0.000; Cl 1.771 1.047 -1.115; Cl -1.052 2.031 0.311; Cl -1.818 -1.035 1.148; C -0.219 -3.438 -1.426; C -1.022 -2.253 -1.915; C -1.118 -2.173 -3.421; O -0.424 -1.053 -1.440; H 0.801 -3.393 -1.813; H -0.188 -3.454 -0.336; H -0.678 -4.367 -1.767; H -2.023 -2.282 -1.470; H -1.678 -1.289 -3.725; H -1.628 -3.056 -3.808; H -0.123 -2.124 -3.865; C 1.230 -0.664 3.664; C 1.284 -1.535 2.430; C 2.590 -2.279 2.273; O 1.091 -0.713 1.286; H 0.273 -0.144 3.722; H 2.033 0.074 3.646; H 1.342 -1.279 4.558; H 0.444 -2.238 2.442; H 3.426 -1.578 2.236; H 2.738 -2.951 3.120; H 2.592 -2.871 1.357"}}, {"species": "TaCl2(OiPr)2", "name": "dichlorodiisopropoxotantalum", "formula": "C6H14Cl2O2Ta", "spin": "doublet", "⟨S²⟩_in_ωB97M-V": 0.752, "starts_relaxed": {"by the learned potential": 32, "by DFT, until clearly higher": 4}, "in_PBE0-D3(BJ)": {"bonds_to_the_centre": [{"ligand": "Cl", "count": 2, "distances_Å": {"Ta–Cl": 2.324}, "bond_order": 0.89, "relaxed_force_constant_N_per_m": 222, "ligand's_intrinsic_charge_e": -0.41}, {"ligand": "OiPr", "count": 2, "distances_Å": {"Ta–O": 1.852}, "bond_order": 1.1, "relaxed_force_constant_N_per_m": 437, "ligand's_intrinsic_charge_e": -0.25}], "angles_degrees": {"Cl–Ta–Cl": [94], "Cl–Ta–O": [99, 100, 133], "O–Ta–O": [103]}, "centre's_charge_e": {"intrinsic": 1.32, "Bader": 2.37}, "centre's_intrinsic_spin_population": 0.94, "dipole_moment_D": 3.72, "highest_filled_level_eV": -4.96, "orbital_gap_eV": 3.51, "zero_point_energy_kJ_per_mol": 521.6, "entropy_at_298_K_J_per_mol_K": 566, "strongest_harmonic_infrared_bands_[cm⁻¹,km/mol]": [[574, 90], [1030, 345], [1156, 522], [1175, 114], [3136, 102]], "atoms_Å": "Ta 0.000 0.000 0.000; Cl -1.326 -1.385 -1.314; Cl -1.819 1.110 0.928; C 0.215 -2.668 2.321; C 1.494 -2.210 1.654; C 2.495 -1.632 2.630; O 1.206 -1.241 0.660; H 0.423 -3.451 3.051; H -0.486 -3.062 1.584; H -0.260 -1.833 2.843; H 1.949 -3.053 1.123; H 2.056 -0.786 3.163; H 2.788 -2.386 3.363; H 3.388 -1.289 2.109; C 0.900 3.827 -0.505; C 1.325 2.569 -1.229; C 0.617 2.388 -2.555; O 1.075 1.456 -0.386; H 1.419 3.916 0.450; H -0.175 3.808 -0.314; H 1.131 4.707 -1.108; H 2.408 2.589 -1.394; H -0.466 2.368 -2.408; H 0.854 3.214 -3.227; H 0.920 1.456 -3.034"}}, {"species": "Cl", "name": "chlorine atom", "formula": "Cl", "smiles": "[Cl]", "spin": "doublet", "⟨S²⟩_in_ωB97M-V": 0.752}], "run_times": ["search over shapes, conformers and spins, with the learned potential OrbMol-v2, 2 runs (25 to 26 atoms): 94 to 168 s each on 4 vCPUs (Intel Xeon).", "PBE0-D3(BJ) relaxations and vibrations, in the DFT code, 2 runs (25 to 26 atoms): 1,277 to 1,868 s each on 16 vCPUs (AMD EPYC).", "single points in four functionals, with PBE0's charges and bond orders, in the DFT code, 2 runs (25 to 26 atoms): 243 to 302 s each on 16 vCPUs (AMD EPYC).", "PBE0-D3(BJ) relaxations and vibrations, in the DFT code (1 atoms): 5 s on 4 vCPUs (Intel Xeon).", "single points in four functionals, with PBE0's charges and bond orders, in the DFT code (1 atoms): 7 s on 4 vCPUs (Intel Xeon).", "PBE0 single points without and with spin–orbit coupling, in the DFT code, 2 runs (25 to 26 atoms): 62 to 227 s each on 8 vCPUs (AMD EPYC).", "CCSD(T) in a triple-zeta basis, and MP2 in a quadruple-zeta one, in the DFT code, 2 runs (25 to 26 atoms): 54 to 144 s each on one H200.", "PBE0 single points without and with spin–orbit coupling, in the DFT code (2 atoms): 3 s on 4 vCPUs (AMD EPYC).", "CCSD(T) in a triple-zeta basis, and MP2 in a quadruple-zeta one, in the DFT code (1 atoms): 4 s on 4 vCPUs (AMD EPYC).", "PBE0-D3(BJ) single points of the two unrelaxed fragments, in the DFT code (25 atoms): 88 s on 8 vCPUs (AMD EPYC)."]}